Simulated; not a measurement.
{"formula": "La2Ag2Ti3O10", "space_group": "I4/mmm", "property": "Raman spectrum", "method": {"name": "harmonic modes at Γ, from force constants, Born charges and Raman tensors by perturbation theory in r²SCAN, with Placzek's formula for a powder's areas at 532 nm and 300 K, off resonance", "program": "The DFT code, with our own scripts for the modes, their symmetries and their areas", "known_error": "In our tests on 40 insulators, half of 110 measured Raman lines were met within 1.4%, and nine in ten within 7%; the line of largest area was the one that is measured strongest in 8 of 10 crystals (whose spectra we took from memory), and no efficiency was set against a measured one."}, "notes": ["Strongest means of largest area. Widths aren't calculated, and a narrow line may stand taller.", "Only a few kinds of bond are examined in naming a mode's motion, so it may also stretch others.", "Wavevectors q are in the reciprocal axes of the conventional cell.", "The remaining notes are on the crystal's structure and ground state.", "r²SCAN puts Cu's and Ag's filled d levels too high, so such a compound's gap is typically 0.8 to 1.5 eV too narrow, and can close."], "caution": "Some of these results are doubtful; see the notes after them.", "values": {"lines_allowed_by_symmetry": 14, "strongest_line_cm-1": 262, "strongest_line_percent_of_area": 31, "strongest_line_efficiency_1e-9_per_cm_per_sr": 670, "total_efficiency_1e-9_per_cm_per_sr": 2200, "lines": [{"frequency_cm-1": 31, "symmetry": "Eg", "area_percent_of_strongest": null, "kinetic_energy_and_motion": "Ag 89%"}, {"frequency_cm-1": 63, "symmetry": "Eg", "area_percent_of_strongest": 2, "kinetic_energy_and_motion": "La 72%"}, {"frequency_cm-1": 82, "symmetry": "A1g", "area_percent_of_strongest": 13, "kinetic_energy_and_motion": "Ag 77%"}, {"frequency_cm-1": 125, "symmetry": "A1g", "area_percent_of_strongest": 2, "kinetic_energy_and_motion": "La 59%, Ag 19%"}, {"frequency_cm-1": 135, "symmetry": "Eg", "area_percent_of_strongest": 1, "kinetic_energy_and_motion": "O 45%, Ti 34%, La 20%"}, {"frequency_cm-1": 197, "symmetry": "Eg", "area_percent_of_strongest": 34, "kinetic_energy_and_motion": "O 82%"}, {"frequency_cm-1": 226, "symmetry": "A1g", "area_percent_of_strongest": "<1", "kinetic_energy_and_motion": "Ti 46%, La 30%, O 19%"}, {"frequency_cm-1": 262, "symmetry": "Eg", "area_percent_of_strongest": 100, "kinetic_energy_and_motion": "O 64%, Ti 36%; stretches Ti–O"}, {"frequency_cm-1": 296, "symmetry": "B1g", "area_percent_of_strongest": 24, "kinetic_energy_and_motion": "O 100%"}, {"frequency_cm-1": 301, "symmetry": "Eg", "area_percent_of_strongest": 11, "kinetic_energy_and_motion": "O 99%"}, {"frequency_cm-1": 503, "symmetry": "A1g", "area_percent_of_strongest": 15, "kinetic_energy_and_motion": "O 87%"}, {"frequency_cm-1": 559, "symmetry": "Eg", "area_percent_of_strongest": 42, "kinetic_energy_and_motion": "O 98%; stretches Ti–O"}, {"frequency_cm-1": 660, "symmetry": "A1g", "area_percent_of_strongest": 15, "kinetic_energy_and_motion": "O 98%; stretches Ti–O"}, {"frequency_cm-1": 866, "symmetry": "A1g", "area_percent_of_strongest": 63, "kinetic_energy_and_motion": "O 75%, Ti 25%; stretches Ti–O"}], "optical_modes_by_where_symmetry_allows_them": {"Raman": "6A1g + B1g + 7Eg", "infrared": "7A2u + 9Eu", "neither Raman nor infrared": "2B2u"}, "mean_electronic_permittivity": 5.57}, "structure": {"cell": {"a": 3.837, "c": 28.823}, "sites": [["Ag", "4e", 0, 0, 0.2869], ["La", "4e", 0, 0, 0.4253], ["Ti", "2a", 0, 0, 0], ["Ti", "4e", 0, 0, 0.1474], ["O", "4c", 0, 0.5, 0], ["O", "4e", 0, 0, 0.067], ["O", "4e", 0, 0, 0.2081], ["O", "8g", 0, 0.5, 0.1322]], "relaxed_in": "r²SCAN", "starting_structure": "a measured one from the Crystallography Open Database"}, "ground_state": {"method": "r²SCAN", "program": "dft", "energy_above_hull_meV_per_atom": 38, "magnetic_order": "none"}, "notes_on_the_results": {"notes": ["Its lines under 50 cm⁻¹ aren't counted among the strongest, in the shares or in the efficiencies. They lie close to the laser's own line, and their areas go nearly as the inverse square of an unsure frequency. As calculated, and in percent of the strongest line above 50 cm⁻¹, the area is 48 at 31 cm⁻¹.", "For the three strongest lines above 50 cm⁻¹, the sites with at least 15% of the kinetic energy are: O4 (47%) and Ti2 (36%) in the Eg line at 262 cm⁻¹; O3 (74%) and Ti2 (25%) in the A1g line at 866 cm⁻¹; O4 (94%) in the Eg line at 559 cm⁻¹. An element's sites are numbered in the structure's order.", "With a least direct gap of only 2.52 eV in r²SCAN, the Raman strengths are rough, and in our test a gap of 1.2 eV gave ZnO the wrong strongest line. They grow fast as a gap narrows, so any error in the gap shows in them, and a laser of 2.33 eV that is near the real gap, or above it, gives other strengths, by resonance.", "The lowest frequency is too near zero to tell whether the crystal would distort, since for such a vibration a real one under 20 cm⁻¹ can't be told from an imaginary one.", "The polar mode at 12 cm⁻¹ is so soft that a small error in the forces would move it far.", "Its harmonic spectrum, by frozen waves, has a mode of 197i cm⁻¹ at q = (1/2, 1/2, 1/2), so the crystal may distort at 0 K, and all of this is for the undistorted structure."]}, "run_times": {"this_property": ["r²SCAN DFPT Γ-point phonons, permittivity and Born charges with their ground state (17 atoms, 81 k-points, further k-points of its own for the field's response): 53 s on 16 vCPUs (AMD EPYC).", "r²SCAN DFPT Γ-point phonons with their ground state (17 atoms, 256 k-points): 92 s on 16 vCPUs (AMD EPYC).", "r²SCAN DFPT Raman tensors and χ⁽²⁾ with their ground state (17 atoms, 49 k-points, 81-point k-mesh for the density and further k-points of its own for the field's response): 72 s on 16 vCPUs (Intel Xeon).", "Together these used 58 vCPU-minutes."]}}